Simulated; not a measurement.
{"property": "capture of carriers at a defect's level", "host": "monoclinic HfO₂", "formula": "HfO2", "space_group": "P2_1/c", "defect": "Zr on a site of Hf next to an interstitial N", "symbol": "Zr_Hf–N_i", "level": "(0/-1)", "series": ["Capture at the levels of Zr_Hf–N_i in monoclinic HfO₂", "Capture at the (0/-1) level of Zr_Hf in monoclinic HfO₂, alone and with a neighbouring defect", "Capture at the (0/-1) level of N_i in monoclinic HfO₂, alone and with a neighbouring defect"], "method": "Every value is calculated by DFT, and not measured, in our plane-wave PAW DFT code. Each is under its method's name: the screened hybrid HSE06; DD-r²SCAN, which is r²SCAN with a share of 1/ε∞ = 0.22 of unscreened exact exchange; the middle-range hybrid HISS; or plain r²SCAN, whose gap is too narrow. The cell has 144 sites, on r²SCAN's lattice, with one mean-value k-point and smooth cutoffs centred on 510 eV (HSE06 and HISS) and 540 eV (DD-r²SCAN and r²SCAN). Each charge's start came from a search of many sites, shapes and spins in r²SCAN and HSE06, on an earlier build. HSE06 relaxed those starts. To find two states that a downhill path joins, one charge's structure is then given the other charge and relaxed. Each method relaxed both states at those spins, and followed each along the line through the minima, with closed shells kept unpolarised. Lower electronic states were searched for at both minima's structures, and not at the other points. The points take a looser SCF tolerance than the default, which moved a test's energy by under 0.2 meV. Where the carrier leaves its orbital on the defect, the difference of the two curves is extended as a straight line. Levels have Kumagai and Oba's correction (Phys. Rev. B 89, 195205), and count from that method's own band edges. The ions beyond the cell are added, as a second vibration that a point charge displaces, to the relaxation energies, Huang–Rhys factors, light, barriers and cross-sections. Cross-sections follow Alkauskas, Yan and Van de Walle (Phys. Rev. B 90, 075202), on each method's anharmonic curves. All take HSE06's electron–phonon coupling with the bands within 26 meV of the edge, uncorrected for the cell's charge, and a point charge's Sommerfeld factor at HSE06's harmonic mean mass. That analysis is by our own code. There is no spin–orbit coupling, dispersion term, vibrational entropy or narrowing of the gap by vibrations.", "lab_check": {"result": "This kind missed most of the marks that were set before it was compared with measurements. Only its levels passed. The figures are HSE06's, mostly for Si, Ge and GaN, and no gate oxide or silicon nitride was checked.", "levels": "Passed in HSE06 and DD-r²SCAN, and missed in the other two. 55 of 57 were found, and missed by 0.13 eV on average (10% of the gap), and by up to 0.67. DD-r²SCAN's missed by 0.13, HISS's by 0.18 and r²SCAN's by 0.28. Differences within a host missed by 0.14 eV, which is 90% of their mean size, though those over 0.2 eV had the right sign in 93% of pairs. The only three in oxides (Ga₂O₃ and ZnO) were all about 0.4 eV too shallow (34 to 71% of their depth). HSE06's gaps of GaN and AlN are 8% too narrow, and the other hybrids' 5 to 16% too wide. Oxides' gaps may be further off.", "relaxation_energies": "Missed. 20 were too large by 0.17 eV on average (53% of the measured mean), as an offset and not a factor, and the other hybrids' were larger still. In GaN about 0.07 eV of that comes from how the measured ones are defined. Changes within a host were good to 28%, and those over 0.1 eV had the right sign in 96% of pairs. Ten phonon energies were 37% too low, largely as they leave out the ions beyond the cell.", "light": "Missed. All 16 energies were too low, by 0.45 eV on average (17%; DD-r²SCAN's missed by 12% and HISS's by 11%) and by up to 1.3 in ZnO, though changes over 0.2 eV within a host all had the right sign. Ten widths in GaN were within 11% on average, but their order was unreliable.", "cross_sections": "Missed badly. 30 of 44 got a value. The 16 that release under three times their relaxation energy were off by a median factor of 10, and by up to 10⁵. The other 14 were off by a median factor of about 6,000, and by up to 10¹⁰ or more, nearly all too low, as were all 7 at attractive centres.", "barriers": "Missed. The cross-sections' own had a value for only 11, which missed by 0.02 eV on average, or as much as their size. Of the 16 classical barriers on the curves, 8 were under 0.1 eV, and the rest were 0.12 to 2.3 eV. So a high barrier or a small cross-section here doesn't show that the real capture is slow."}, "known_error": "A random sample, of 69 levels of 25 defects, was repeated in HSE06 in a cell about twice as large, at one k-point. In gaps over 2 eV the levels moved by 0.3% of the gap on average, the relaxation energies by 1.5% of their mean and the barriers by 5% of theirs. In narrower gaps those were 1.3%, 7% and 27%, the last mostly in a few cases. Cross-sections typically moved under twofold, but at worst by over 10⁵ (in Ge). By the later, fuller set of those repeats, about one in nine distances between the minima, and one in seven Huang–Rhys factors, moved by 10% or more. Searching 26 crossings in all coordinates changed their barriers by about 20% of their mean, and lowered 5 by over 0.1 eV. In a small cell, VASP's HSE06 repeated 172 sums of the two relaxation energies to 0.3% of their mean in the wider gaps, and to 0.5% in the narrower. In one more it ended in another electronic state, and was 55% higher. A barrier that rests on an extended curve is rough. Searching 61 defects again, with three times the random moves, found a lower state at 7 of their 183 stable charges (4%).", "definitions": "Q is the mass-weighted distance along the straight line from the higher charge's minimum (x = 0) to the lower's (x = 1). A charge's relaxation energy is its energy at the other's structure above its own minimum. Its phonon energy is from the cell's curvature along Q about that minimum, and its Huang–Rhys factor counts the phonons in its relaxation. A barrier on the curves is the least classical energy at which the two states meet, with the carrier at its band's edge. Tunnelling or a crossing off the line can make a real activation energy far lower, and a repulsive centre's field adds to it. Marcus's is (released − λ)²/4λ, for the mean relaxation energy λ, where the two are within twofold. A capture is inverted if it releases more than the final charge's relaxation energy. Light's energies are vertical ones, between the level and that band's edge. They're given where they lie in the gap and both charges keep the carrier on the defect, and don't show that it glows. A width is at half height, for a Gaussian. It takes one vibration along the line for all those in the cell, and so is narrower than they would give wherever soft and stiff ones both take part. A cross-section is for direct capture by many phonons alone, into one final structure, and is the coefficient over √(3kT/m), with the density-of-states mass. It leaves out capture through excited or hydrogen-like states, other vibrations, Auger capture and light, so a real one can be far larger. The carrier is taken to be in its band, though many oxides trap holes by themselves. A host's atom between the sites, with an empty site beside it, has sometimes just swung aside by about 1 Å, with its bonds whole. A small v is a vacancy.", "notes_with_values_in_HSE06_unless_they_name_another_method": ["In this host HSE06 traps a hole with no defect, about 0.11 eV from its band's edge. So a defect binds one only by as much as its level is deeper than that.", "Some of these results are doubtful; see the notes after them."], "band_gap_eV": {"HSE06": 5.72, "DD-r²SCAN": 6.58, "HISS": 6.58, "r²SCAN": 4.59}, "level_above_valence_band_eV": {"HSE06": 2.5, "DD-r²SCAN": 3.02, "HISS": 3.14, "r²SCAN": 1.76}, "distance_between_the_minima_u½Å": {"HSE06": 3.35, "DD-r²SCAN": 3.46, "HISS": 3.49, "r²SCAN": 3.3}, "longest_move_of_an_atom_Å": {"HSE06": 0.34, "DD-r²SCAN": 0.37, "HISS": 0.37, "r²SCAN": 0.34}, "part_of_each_relaxation_energy_from_ions_beyond_the_cell_eV": 0.28, "states": [{"charge": 0, "net_spin_μB": 1, "structure_in_HSE06": "One Zr lies on a 7-fold site of Hf, with 7 O at 2.04 to 2.32 Å and 1 N at 2.73 Å. One N lies 0.83 Å from a 3-fold site of O, with 1 O at 1.38 Å, 2 Hf at 2.18 to 2.21 Å and 1 Zr at 2.73 Å. Those two atoms are 2.73 Å apart.", "relaxation_energy_eV": {"HSE06": 1.53, "DD-r²SCAN": 1.63, "HISS": 1.72, "r²SCAN": 1.33}, "phonon_energy_meV": {"HSE06": 29, "DD-r²SCAN": 29, "HISS": 30, "r²SCAN": 28}, "Huang_Rhys_factor": {"HSE06": 46.0, "DD-r²SCAN": 49.0, "HISS": 52.0, "r²SCAN": 41.0}}, {"charge": -1, "net_spin_μB": 0, "structure_in_HSE06": "One Zr lies on a 7-fold site of Hf, with 7 O at 2.04 to 2.34 Å and 1 N at 2.20 Å. One N lies 0.65 Å from a 3-fold site of O, with 1 O at 1.48 Å, 2 Hf at 2.11 to 2.20 Å and 1 Zr at 2.20 Å. Those two atoms are 2.20 Å apart.", "relaxation_energy_eV": {"HSE06": 1.77, "DD-r²SCAN": 1.84, "HISS": 1.91, "r²SCAN": 1.65}, "phonon_energy_meV": {"HSE06": 41, "DD-r²SCAN": 42, "HISS": 43, "r²SCAN": 40}, "Huang_Rhys_factor": {"HSE06": 39.0, "DD-r²SCAN": 41.0, "HISS": 42.0, "r²SCAN": 38.0}}], "electron_capture": {"reaction": "Zr_Hf–N_i(0) + e⁻ → Zr_Hf–N_i(-1)", "centre": "neutral", "energy_released_eV": {"HSE06": 3.22, "DD-r²SCAN": 3.56, "HISS": 3.43, "r²SCAN": 2.82}, "Marcus's_barrier_eV": {"HSE06": 0.37, "DD-r²SCAN": 0.48, "HISS": 0.36, "r²SCAN": 0.3}, "emitted_light_eV": {"HSE06": 1.45, "DD-r²SCAN": 1.72, "HISS": 1.53, "r²SCAN": 1.17}, "its_width_at_0_K_eV": {"HSE06": 0.58, "DD-r²SCAN": 0.58, "HISS": 0.58, "r²SCAN": 0.56}, "absorbed_light_that_frees_the_carrier_eV": {"HSE06": 4.75, "DD-r²SCAN": 5.19, "HISS": 5.16, "r²SCAN": 4.16}, "direct_multiphonon_cross_section_at_300_K_cm²": {"HSE06": 5.2e-20, "DD-r²SCAN": 6.7e-22, "HISS": 1.7e-20, "r²SCAN": 1.3e-18}, "its_range_among_the_hybrids_in_decades": 1.9, "in_HSE06": {"coupling_eV_per_u½Å": 0.0072, "coupling_taken_at": "Zr_Hf–N_i(-1)", "Sommerfeld_factor_at_300_K": 1.0, "coefficient_at_300_K_cm³_per_s": 4.9e-13, "cross_section_cm²": {"150 K": 7.5e-21, "450 K": 3e-19}, "its_activation_energy_near_300_K_eV": 0.1}}, "hole_capture": {"reaction": "Zr_Hf–N_i(-1) + h⁺ → Zr_Hf–N_i(0)", "centre": "attractive", "energy_released_eV": {"HSE06": 2.5, "DD-r²SCAN": 3.02, "HISS": 3.14, "r²SCAN": 1.76}, "barrier_rests_on_an_extended_curve_in": "DD-r²SCAN and r²SCAN", "barrier_on_the_curves_eV": {"r²SCAN": 0.06}, "Marcus's_barrier_eV": {"HSE06": 0.11, "DD-r²SCAN": 0.24, "HISS": 0.24, "r²SCAN": 0.01}, "emitted_light_eV": {"HSE06": 0.97, "DD-r²SCAN": 1.39, "HISS": 1.42, "r²SCAN": 0.43}, "its_width_at_0_K_eV": {"HSE06": 0.56, "DD-r²SCAN": 0.57, "HISS": 0.6}, "absorbed_light_that_frees_the_carrier_eV": {"HSE06": 4.27, "DD-r²SCAN": 4.86, "HISS": 5.05, "r²SCAN": 3.41}, "doubts_on_the_cross_section": "With the coupling at Zr_Hf–N_i(-1) instead, HSE06 gives 1.1e-17 cm². An attractive centre often captures much faster through its hydrogen-like states. A value over 1.4e-14 cm² passes what s-wave scattering allows at 300 K, so it only shows that the capture is very fast.", "direct_multiphonon_cross_section_at_300_K_cm²": {"HSE06": 1.1e-15, "DD-r²SCAN": 8.3e-18, "HISS": 1.3e-17, "r²SCAN": 8.5e-14}, "its_range_among_the_hybrids_in_decades": 2.1, "in_HSE06": {"coupling_eV_per_u½Å": 0.023, "coupling_taken_at": "Zr_Hf–N_i(0)", "Sommerfeld_factor_at_300_K": 15.0, "coefficient_at_300_K_cm³_per_s": 7.2e-09, "cross_section_cm²": {"150 K": 9.9e-16, "450 K": 1.7e-15}, "its_activation_energy_near_300_K_eV": 0.02}}, "agreement_between_methods": {"the_level_lies": {"in the gap's lower half": "HSE06, DD-r²SCAN, HISS and r²SCAN"}, "the_lower_barrier_on_the_curves_is": {"the hole's": "HSE06, DD-r²SCAN and r²SCAN", "neither, within 0.05 eV or both too high": "HISS"}, "the_electron's_capture_is": {"inverted": "HSE06, DD-r²SCAN, HISS and r²SCAN"}, "the_hole's_capture_is": {"inverted": "HSE06, DD-r²SCAN, HISS and r²SCAN"}, "range_of_λ_among_the_hybrids_as_percent_of_its_mean": 10}, "atoms_in_HSE06": {"orbital_that_takes_the_carrier": "By Löwdin's projections at x = 0.5 and one k-point, which can make like atoms differ, it has 53% on N1 (mostly p), 16% on O1 (mostly p) and 9% on Zr1 (mostly d), and 1% on the half of the atoms that is furthest from the defect.", "bonds_and_near_distances_that_change_most_Å_from_0_to_-1": ["Zr1–N1 2.730 → 2.201", "Hf3–N1 2.953 → 3.218", "Hf4–O1 3.182 → 2.957", "O1–Zr1 2.321 → 2.170", "O6–Zr1 2.191 → 2.339", "O4–Zr1 2.083 → 2.213"], "columns": "atom | place at x = 0, in Å from the defect's middle | move to x = 1, in Å | moments at x = 0 and 1, in μB | Bader charges likewise", "nearest_atoms": ["N1 | 0.24 -0.13 1.34 | -0.06 0.05 -0.33 | 0.60 0.00 | -0.54 -0.94", "Zr1 | -0.24 0.13 -1.34 | 0.05 -0.03 0.18 | 0.02 0.00 | 2.72 2.66", "O1 | 0.80 -0.98 0.41 | 0.04 -0.20 -0.15 | 0.21 0.00 | -0.85 -0.94", "O2 | 0.98 -1.34 -2.05 | 0.05 0.04 -0.10 | 0.01 0.00 | -1.34 -1.34", "O3 | 1.47 1.18 -0.92 | 0.06 -0.01 -0.03 | 0.00 0.00 | -1.35 -1.35", "O4 | -0.88 1.59 -2.68 | 0.01 -0.01 0.03 | 0.00 0.00 | -1.40 -1.41", "O5 | -1.73 -0.99 -0.27 | -0.11 -0.04 0.00 | 0.01 0.00 | -1.40 -1.40", "Hf1 | 2.27 0.58 0.95 | -0.07 -0.05 0.00 | 0.02 0.00 | 2.73 2.71", "O6 | -1.36 -0.92 -2.90 | -0.01 -0.03 0.02 | 0.00 0.00 | -1.40 -1.41", "Hf2 | -0.72 -2.11 1.46 | 0.05 0.05 -0.03 | 0.01 0.00 | 2.73 2.72", "O7 | -1.29 1.69 -0.06 | -0.08 0.07 -0.01 | 0.03 0.00 | -1.40 -1.40", "O8 | 0.01 -1.54 3.41 | 0.04 0.05 -0.05 | 0.05 0.00 | -1.34 -1.36", "O9 | 1.21 2.26 1.58 | -0.04 -0.04 0.02 | 0.00 0.00 | -1.35 -1.35", "Hf3 | -1.07 0.10 3.97 | 0.00 0.00 -0.01 | 0.00 0.00 | 2.78 2.77", "Hf4 | 2.68 -2.46 -1.69 | -0.02 0.01 -0.01 | 0.00 0.00 | 2.77 2.77"]}, "curves_in_HSE06": {"columns": "x | Q in u½Å | the cell's energy in eV above its own minimum, of Zr_Hf–N_i(0) | of Zr_Hf–N_i(-1). Brackets mark a point that the curve leaves out, as one charge's electrons are changing their state there or before it, and a dash one that wasn't obtained.", "points": ["-1.49 | -4.99 | 2.604 | (6.077)", "-1.10 | -3.69 | 1.406 | (4.631)", "-0.73 | -2.44 | 0.604 | 3.443", "-0.35 | -1.17 | 0.137 | 2.374", "0.00 | 0.00 | 0.000 | 1.482", "0.25 | 0.84 | 0.072 | 0.917", "0.50 | 1.68 | 0.293 | 0.451", "0.75 | 2.52 | 0.678 | 0.125", "1.00 | 3.35 | 1.248 | 0.000", "1.27 | 4.27 | 2.098 | 0.191", "1.47 | 4.93 | (2.872) | 0.639", "1.67 | 5.59 | – | 1.447", "1.85 | 6.21 | – | 2.656"]}, "host_crystal": {"primitive_cell_Å": ["5.1136 0.0000 -0.0068", "0.0000 5.1816 0.0000", "-0.8647 0.0000 5.2237"], "supercell_matrix": [[-1, 2, -1], [1, 2, 1], [2, -1, -1]], "nearest_image_Å": 12.4, "means_over_directions_in_r²SCAN": {"optical_permittivity": 4.55, "static_permittivity": 17.6, "mean_longitudinal_optical_phonon_meV": 83}, "masses_of_one_band_and_valley_in_HSE06": {"electron": {"density_of_states": 1.6, "harmonic_mean": 1.3}, "hole": {"density_of_states": 3.1, "harmonic_mean": 2.7}}}, "notes_on_the_results": {"notes_with_values_in_HSE06_unless_they_name_another_method": ["Zr_Hf–N_i(0) is never the lowest charge (a negative U), by at least 0.05 eV: +1 and -1 are equal at 2.55 eV from the valence band's edge."]}, "run_times": ["HSE06 relaxation and search for lower electronic states in our DFT code, 3 runs (145 atoms): 31 to 34 s each on one H100.", "HSE06 in our DFT code: both charges' relaxations, the points of both curves, and the searches for lower electronic states (145 atoms): 229 s on one H100.", "HSE06 relaxation of the perfect supercell, and band edges in the primitive cell, in our DFT code (144 atoms): 19 s on one H200.", "HSE06 electron–phonon couplings with the band edges in our DFT code (145 atoms): 163 s on one H100.", "DD-r²SCAN in our DFT code: both charges' relaxations, the points of both curves, and the searches for lower electronic states (145 atoms): 303 s on one H100.", "DD-r²SCAN relaxation of the perfect supercell, and band edges in the primitive cell, in our DFT code (144 atoms): 17 s on one H200.", "HISS in our DFT code: both charges' relaxations, the points of both curves, and the searches for lower electronic states (145 atoms): 383 s on one H100.", "HISS relaxation of the perfect supercell, and band edges in the primitive cell, in our DFT code (144 atoms): 49 s on one H200.", "r²SCAN in our DFT code: both charges' relaxations, the points of both curves, and the searches for lower electronic states (145 atoms): 1,226 s on 32 vCPUs (AMD EPYC 9755).", "r²SCAN relaxation of the perfect supercell, and band edges in the primitive cell, in our DFT code (144 atoms): 20 s on 32 vCPUs (AMD EPYC)."]}